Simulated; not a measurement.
{"formula": "LiYbW2O8", "space_group": "P2/c", "property": "band gap", "method": {"name": "HSE06, without phonons or spin–orbit coupling", "program": "dft", "known_error": "We have no test on such magnets, and in our tests on 44 magnetic insulators of 3d metals HSE06 missed the measured gap by 0.7 eV on average."}, "notes": ["Whether the gap is direct is judged in the zone of the magnetic cell, which is twice as large as the crystal's primitive cell and folds its bands.", "Spin–orbit coupling, which is left out, splits a partly filled f shell, and may change this gap markedly.", "The remaining notes are on the crystal's structure and ground state.", "r²SCAN binds trivalent Yb too weakly, by about 0.6 eV for each Yb atom beyond its usual error, and divalent YbCl₂ by 0.4, in our tests against measurement. It also puts Yb's filled 4f levels too high, which narrows the gap of a compound of divalent Yb or closes it.", "r²SCAN can choose the wrong magnetic order, or give one to a crystal that really has none."], "caution": "The crystal's structure or ground state is in some doubt; see the notes after the results.", "structure": {"cell": {"a": 4.964, "b": 5.864, "c": 10.837, "beta": 114.72}, "sites": [["Li", "2e", 0, 0.2309, 0.25], ["Yb", "2f", 0.5, 0.8161, 0.25], ["W", "4g", 0.2654, 0.32, 0.0159], ["O", "4g", 0.1552, 0.3935, 0.5976], ["O", "4g", 0.2266, 0.1261, 0.1336], ["O", "4g", 0.2822, 0.1356, 0.8877], ["O", "4g", 0.3466, 0.4071, 0.3881]], "relaxed_in": "r²SCAN", "starting_structure": "a calculated one from the Materials Project"}, "values": {"band_gap_eV": 4.63, "gap_type": "indirect, but nearly direct", "least_direct_gap_eV": 4.64, "band_gap_with_spin_orbit_eV": null}, "ground_state": {"method": "r²SCAN", "program": "dft", "energy_above_hull_meV_per_atom": 0, "band_gap_eV": 0.96, "band_gap_with_spin_orbit_eV": 0.8, "magnetic_order": "antiferromagnetic", "kind_of_order_is_decided_in_this_method": false}, "notes_on_the_results": {"notes": ["HSE06 with spin–orbit coupling isn't set up here for magnets. The change that the coupling makes in r²SCAN would leave a gap of 4.47 eV, but what it does to this partly filled shell there needn't hold in HSE06.", "The remaining notes are on the crystal's structure and ground state.", "The magnetic order is undecided, since the states that were compared may fill their orbitals differently.", "In its magnetic order, a distortion strains the crystal by up to 0.6% and shifts atoms by up to 0.03 Å, which is averaged out in the structure that is given.", "The ground state's band edges weren't searched for again with spin–orbit coupling, so its gap with that may be too wide."]}, "run_times": {"this_property": ["HSE06 single point with band energies (48 atoms, 20 k-points, bands at 8 k-points, spin-polarised): 58 min on 32 vCPUs (AMD EPYC)."]}}